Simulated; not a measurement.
{"formula": "GaV3O8", "space_group": "Cm", "property": "surface energy and band edges", "of": {"face": "(1 1 1)", "terminations": ["O, with V (out of GaV) at 0.48 Å, O at 0.80 Å and VO at 1.55 Å beneath it as cut", "O, with Ga (out of GaV) at 0.50 Å, O at 0.78 Å and V at 1.49 Å beneath it as cut"]}, "method": {"name": "r²SCAN+U (U = 1 eV on V) on a slab, with HSE06 for the band edges that are marked so", "program": "dft", "known_error": "We haven't tested such a face's values against measurement."}, "notes": ["Those differ slightly, which adds to the error of any difference between the runs, and can by itself fail a check.", "The slab was started in the crystal's magnetic order, and no other was tried at the face.", "The moments are sizes, for each element's outermost atoms, however deep those lie. Each is within a sphere whose radius is about 0.4 of its atom's shortest bond, so a change in that bond at the face changes the value by that alone.", "The cut isn't flat, but goes round some atoms.", "The cut breaks 13.0 V–O (1.92 to 2.40 Å) and 4.3 Ga–O (1.93 to 2.15 Å) bonds per nm², for the two new faces together.", "The slab's two sides differ, so its energy and stress are their means, and any pair of numbers is in the order of the terminations.", "The slab is bare and stoichiometric. A learned potential (PET-OMat) chose its cut and starting positions, from which r²SCAN+U relaxed it, with its middle held. A reconstruction may have been missed.", "The remaining notes are on the crystal's structure and ground state.", "r²SCAN+U can choose the wrong magnetic order, or give one to a crystal that really has none.", "A U can give moments to a compound with one d electron that really has none, as it does the metal SrVO₃, and VO₂, whose ions really pair."], "caution": "Some of these results are doubtful; see the notes after them.", "values": {"mean_surface_energy_J_per_m2": 0.7, "ionisation_energy_eV": null, "electron_affinity_eV": null, "mean_tensile_surface_stress_averaged_over_directions_N_per_m": -0.5, "outer_atoms_move_out_from_slab_middle_A": [{"O": -0.22}, {"O": -0.11}], "moment_within_spheres_of_topmost_atoms_μB": [{"V": 0.16}, {"V": 0.11}], "their_moment_within_spheres_in_the_crystal_μB": [{"V": 0.86}, {"V": 0.13}]}, "structure": {"cell": {"a": 11.843, "b": 3.723, "c": 6.477, "beta": 106.95}, "sites": [["Ga", "2a", 0, 0, 0], ["V", "2a", 0.0914, 0, 0.5696], ["V", "2a", 0.3017, 0, 0.0346], ["V", "2a", 0.3971, 0, 0.6141], ["O", "2a", 0.0618, 0, 0.3034], ["O", "2a", 0.1511, 0, 0.9446], ["O", "2a", 0.2566, 0, 0.6487], ["O", "2a", 0.3377, 0, 0.3016], ["O", "2a", 0.4578, 0, 0.9492], ["O", "2a", 0.5629, 0, 0.6119], ["O", "2a", 0.8309, 0, 1.0017], ["O", "2a", 0.9412, 0, 0.6532]], "relaxed_in": "r²SCAN+U (U = 1 eV on V)", "starting_structure": "a calculated one from the Alexandria database", "slab": {"atoms": 72, "thickness_A": 17.7, "surface_cell": {"a": 6.21, "b": 7.47, "gamma": 95.3}}}, "ground_state": {"method": "r²SCAN+U", "program": "dft", "energy_above_hull_meV_per_atom": 32, "magnetic_order": "ferromagnetic", "kind_of_order_is_decided_in_this_method": false}, "notes_on_the_results": {"notes": ["Once relaxed, the slab seems to have an electric field inside, which tilts its levels from one face to the other. So its levels are unreliable, and aren't given as values.", "Relaxing moves O atoms by up to 1.3 Å, so the values are of a face that has rearranged, and may no longer end as it was cut.", "The surface energy isn't converged with thickness, or else the two slabs' spins or orbitals are in different states: a thinner slab gives 0.78 J/m².", "Relaxed in a learned potential, the crystal itself gains a little by distorting, which may have lowered this surface energy by up to 0.06 J/m².", "The surface stress isn't converged with thickness: a thinner slab gives -0.1 N/m.", "In the slab's middle, the orbitals that have a U started from the crystal's own filling. Near its faces they went on from a thinner slab's, which had started from that too. The free atoms were slightly shaken. Some or all of the outer V ions ended in another filling than the crystal's. The outer ions' other fillings weren't searched, and one may lie lower.", "The remaining notes are on the crystal's structure and ground state.", "Another structure of this formula, one from Alexandria in space group Cm too, with much the same sites, lies 5 meV per atom below the crystal.", "The magnetic order is undecided, since the lowest states are too close to rank with confidence."]}, "run_times": {"this_property": ["The learned potential PET-OMat, first guess at the structure, which DFT may not use (12 atoms): 8 s on 4 vCPUs (Intel Xeon).", "The learned potential PET-OMat, screening and relaxations of candidate slabs, 4 runs (at most 96 atoms): from 90 s (1 face) to 6.8 min (14 faces) on 16 vCPUs, summing to 15 min.", "r²SCAN+U single point, 24 runs (spin-polarised): from 18 s (12 atoms, 384 k-points) to 15 min (120 atoms, 15 k-points, cell with vacuum) on 16 vCPUs, summing to 57 min.", "r²SCAN+U single point (120 atoms, 45 k-points, spin-polarised, cell with vacuum): 8.8 min on 32 vCPUs (AMD EPYC).", "r²SCAN+U relaxation in a fixed cell, 12 runs (spin-polarised): from 37 s (12 atoms, 240 k-points, 7 steps) to 19 min (72 atoms, 12 k-points, cell with vacuum, 22 steps) on 16 vCPUs (AMD EPYC), summing to 68 min.", "r²SCAN+U relaxation in a fixed cell (120 atoms, 18 k-points, spin-polarised, cell with vacuum, 6 steps): 9.2 min on 32 vCPUs (AMD EPYC).", "r²SCAN+U single point with band energies, 4 runs (spin-polarised): from 10 s (12 atoms, 196 k-points, bands at 1 k-point) to 6.3 min (72 atoms, 20 k-points, bands at 20 k-points, cell with vacuum) on 16 vCPUs (AMD EPYC), summing to 15 min.", "r²SCAN+U single point with band energies (12 atoms, 72 k-points, bands at 1 k-point, spin-polarised): 15 s on 4 vCPUs (AMD EPYC).", "r²SCAN+U single point with band energies (120 atoms, 45 k-points, bands at 17 k-points, spin-polarised, cell with vacuum): 23 min on 32 vCPUs (Intel Xeon).", "HSE06 single point with band energies (12 atoms, 72 k-points, bands at 5 k-points, spin-polarised): 51 s on 16 vCPUs (AMD EPYC).", "HSE06 single point, 2 runs (72 atoms, spin-polarised, cell with vacuum): 87 min (6 k-points) and 3.9 h (8 k-points) on 32 vCPUs.", "HSE06 single point, 2 runs (9 k-points, spin-polarised, cell with vacuum): 26 min (36 atoms) and 70 min (48 atoms) on 16 vCPUs (AMD EPYC).", "r²SCAN+U single point, 3 runs (spin-polarised, cell with vacuum): from 32 min (60 atoms, 81 k-points) to 1.8 h (120 atoms, 45 k-points) on 32 vCPUs, summing to 3.2 h.", "r²SCAN+U single point (72 atoms, 20 k-points, spin-polarised, cell with vacuum): 26 min on 16 vCPUs (AMD EPYC).", "Together these used 369 vCPU-hours.", "These runs were for 5 cuts of its faces together."]}}